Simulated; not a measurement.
{"formula": "CsLuZnTe2Se", "space_group": "Cmcm", "property": "relaxed structure and formation energy", "method": {"name": "r²SCAN+rVV10", "program": "dft"}, "notes": ["A learned potential took the relaxation's first steps, and DFT finished it. No distortion of lower symmetry was looked for, except any that an order of spins or orbitals brings, so the crystal may be unstable against one.", "The values with spin–orbit coupling rest on a further run, with no atom moved. All the others leave it out.", "The hull is built from a list of measured and predicted phases of these elements, in the same method. Most of those were relaxed by a learned potential and then loosely by DFT, which in a few left the potential's cell as it was.", "Our list of phases has no other structure of this formula, so none was compared.", "The gap in r²SCAN+rVV10 is typically 20 to 30% too narrow, by our tests.", "With spin–orbit coupling a gap in r²SCAN+rVV10 is usually too narrow, so it needn't be nearer the real one than the gap without."], "values": {"formation_energy_eV_per_atom": -1.372, "energy_above_hull_meV_per_atom": 9, "cohesive_energy_eV_per_atom": 3.83, "band_gap_eV": 1.71, "gap_is_direct": true, "least_direct_gap_eV": 1.71, "density_g_per_cm3": 6.1, "volume_Å3_per_atom": 32.1, "magnetic_order": "none", "formation_energy_with_spin_orbit_eV_per_atom": -1.366, "band_gap_with_spin_orbit_eV": 1.54, "least_direct_gap_with_spin_orbit_eV": 1.54, "dimensions_of_bonding": 3, "is_polar": false, "nearest_neighbours_Å": {"Zn–Se": 2.56, "Zn–Te": 2.61, "Lu–Se": 2.87, "Cs–Se": 3.72}, "neighbours": {"Cs": "2 Se at 3.72 Å and 6 Te (2 at 3.75 and 4 at 3.85 Å)", "Lu": "2 Se at 2.87 Å and 4 Te at 3.01 Å [LuSe₂Te₄ octahedron]", "Zn": "2 Se at 2.56 Å and 2 Te at 2.61 Å [ZnSe₂Te₂ tetrahedron, angles 107 to 116°]", "Te": "1 Zn at 2.61 Å, 2 Lu at 3.01 Å and 3 Cs (1 at 3.75 and 2 at 3.85 Å)", "Se": "2 Zn at 2.56 Å (112° apart), 2 Lu at 2.87 Å and 2 Cs at 3.72 Å"}, "shortest_distances_of_other_pairs_Å": {"Lu–Zn": 3.55}, "lowest_mixture_of_other_formulas": [{"formula": "CsLuZnTe3", "space_group": "Cmcm", "share_of_atoms": 0.4, "formation_energy_eV_per_atom": -1.256, "structure_is_by_analogy": true}, {"formula": "CsLu3Se5", "space_group": "Pnma", "share_of_atoms": 0.3, "formation_energy_eV_per_atom": -2.071, "structure_is_by_analogy": true}, {"formula": "Cs2Zn3Te4", "space_group": "Ibam", "share_of_atoms": 0.3, "formation_energy_eV_per_atom": -0.86, "structure_is_by_analogy": true}], "energy_above_that_mixture_meV_per_atom": 9}, "structure": {"cell": {"a": 4.24, "b": 16.427, "c": 11.061}, "sites": [["Cs", "4c", 0, 0.2676, 0.25], ["Lu", "4a", 0, 0, 0], ["Zn", "4c", 0, 0.541, 0.25], ["Te", "8f", 0, 0.3744, 0.5501], ["Se", "4c", 0, 0.9539, 0.25]], "relaxed_in": "r²SCAN+rVV10", "before_relaxation": {"source": "a calculated one from the Open Quantum Materials Database", "space_group": "Cmcm", "cell": {"a": 4.3, "b": 16.984, "c": 11.125}, "sites": [["Cs", "4c", 0, 0.2647, 0.25], ["Lu", "4a", 0, 0, 0], ["Zn", "4c", 0, 0.5377, 0.25], ["Te", "8f", 0, 0.3786, 0.5501], ["Se", "4c", 0, 0.9529, 0.25]]}}, "notes_on_the_results": {"notes": ["Through its 4 Te and 2 Se, Lu shares edges with 2 Lu and 4 Zn, and corners with 2 Lu (Lu–Se–Lu 149°). Through its 2 Te and 2 Se, Zn shares edges with 4 Lu, and corners with 2 Zn (Zn–Se–Zn 112°). That count leaves out Cs.", "The formation energy is relative to bcc Cs, hcp Lu (ferromagnetic in r²SCAN+rVV10, unlike the real metal; the moments lower that metal by about 25 meV per Lu atom), hcp Zn, trigonal Te and trigonal Se.", "No moments survive from a start with parallel spins.", "The band gap is direct, at Γ."], "on_the_method": {"known_error": "On compounds with a large volume per atom in our tests, it missed measured formation enthalpies by 0.06 eV per atom and volumes by 1.7% on average. Its competing phases and elements may have used any of our builds. Put on one zero, their energies agreed within 0.13 meV per atom in nine of ten, but about one magnetic run in fifty ended in another state."}}, "run_times": {"relaxation_and_ground_state": ["The learned potential PET-MAD, first guess at the structure, which DFT may not use (12 atoms): 11 s on 4 vCPUs (AMD EPYC).", "r²SCAN+rVV10 single point, 3 runs (12 atoms): from 14 s (20 k-points) to 30 s (120 k-points) on 4 vCPUs (Intel Xeon), summing to 71 s.", "r²SCAN+rVV10 relaxation (12 atoms, 24 k-points, 6 steps): 51 s on 4 vCPUs (Intel Xeon).", "r²SCAN+rVV10 single point with band energies (12 atoms, 24 k-points, bands at 49 k-points): 18 s on 16 vCPUs (Intel Xeon).", "r²SCAN+rVV10 single point with band energies (12 atoms, 24 k-points, bands at 4 k-points): 17 s on 4 vCPUs (Intel Xeon).", "r²SCAN+rVV10+SOC single point with band energies, 2 runs (12 atoms, 20 k-points): 13 s (bands at 7 k-points) and 21 s (with a search for the band edges over many further k-points) on 16 vCPUs (Intel Xeon).", "Together these used 24 vCPU-minutes."]}}